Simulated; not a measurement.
{"formula": "AgAsSe3F6", "space_group": "C2/m", "property": "Bader charges", "method": {"name": "r²SCAN+rVV10, with Bader's analysis of the density", "program": "our DFT code", "known_error": "In our tests on over 100 crystals, our DFT code's and VASP's mean charges of an element differed by 0.01 e in the median, and by about 0.3 e at most, in perchlorates, where our DFT code's match a calculation with all the electrons."}, "notes": ["Sites are numbered by element in the order of the structure's list, and are given only where an element's atoms differ by 0.05 e or more.", "A Bader charge is not an oxidation state: in a salt it's usually smaller, and in an alloy it also counts how the atoms share the space.", "Our own script averages the atoms' charges, and gives any maximum of the density on a bond between two like atoms of a non-metal or metalloid to those atoms.", "The remaining notes are on the crystal's structure and ground state.", "r²SCAN+rVV10 puts Cu's and Ag's filled d levels too high, so such a compound's gap is typically 1 to 2 eV too narrow, and can close."], "values": {"mean_charges_e": {"Ag": 0.55, "As": 3.25, "Se": 0.14, "F": -0.7}, "charges_of_unlike_sites_e": {"Ag1": 0.44, "Ag2": 0.66, "Se1": 0.07, "Se2": 0.17}, "mean_basin_volumes_Å3": {"Ag": 20.5, "As": 5.0, "Se": 24.6, "F": 14.0}}, "structure": {"cell": {"a": 9.196, "b": 15.287, "c": 5.228, "beta": 92.59}, "sites": [["Ag", "2a", 0, 0, 0], ["Ag", "2d", 0, 0.5, 0.5], ["As", "4g", 0, 0.3244, 0], ["Se", "4i", 0.2249, 0, 0.6195], ["Se", "8j", 0.1099, 0.1184, 0.3949], ["F", "8j", 0.099, 0.3278, 0.2906], ["F", "8j", 0.1123, 0.2445, 0.8837], ["F", "8j", 0.1148, 0.4066, 0.887]], "relaxed_in": "r²SCAN+rVV10", "starting_structure": "a measured one from the Crystallography Open Database"}, "ground_state": {"method": "r²SCAN+rVV10", "program": "our DFT code", "energy_above_hull_meV_per_atom": 0, "magnetic_order": "none"}, "run_times": {"this_property": ["Our DFT code, r²SCAN+rVV10 single point with Bader charges (22 atoms, 120 k-points): 24 s on 16 vCPUs (Intel Xeon)."]}}